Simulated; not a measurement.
{"formula": "ZrCo2Ga3", "space_group": "Cmcm", "property": "orbital make-up of the electronic states", "method": {"name": "r²SCAN, with Löwdin's projections of the states", "program": "our DFT code", "known_error": "In our tests on 61 crystals, our DFT code and VASP agreed within 0.05 eV on a centre and 1 point on a share nine times in ten, but another choice of orbitals often changes a share by 10 to 60% of itself, and typically moves a centre by 0.1 eV, or by 0.3 for an early metal's d and 0.7 for a metal's p."}, "notes": ["Our DFT code projects the states on free atoms' orbitals, made orthogonal by Löwdin's method, and our own script averages over energy, so counts and shares are approximate.", "A shell's centre is the mean energy of the middle 80% of its filled states, over all its element's atoms, and its marks are the means around their 10% and 90% points. Its count includes its share of the bonds, so a formally empty shell has one too.", "Energies are from the Fermi level, and states are counted down to −12 eV, or −17 for Zr 4d, Ga 4s and Ga 4p. A shell may have gaps between its marks, so its centre is a mean and needn't be a level. Weight in a distant band can pull a mark far out, and the centre too.", "Densities of states are of both spins, and are converged to about 5%, except beside narrow peaks and in dips. Those at the Fermi level are averaged over about 0.1 eV, so beside a steep edge they take in its tail.", "The rest of the states lies in shells that aren't named, such as most elements' outer s, or in no orbital, as between the atoms. Most metals' empty p shells aren't projected on, so their neighbours' counts and shares take in part of that weight.", "The remaining notes are on the crystal's structure and ground state.", "r²SCAN puts the magnetic metals Cr, Fe and Co too low in energy beside many of their compounds, so one that has been made can seem unstable, most of all where that element is among its competing phases."], "caution": "The crystal's structure or ground state is in some doubt; see the notes after the results.", "structure": {"cell": {"a": 8.691, "b": 7.681, "c": 5.24}, "sites": [["Zr", "4c", 0, 0.1212, 0.25], ["Co", "8e", 0.2682, 0, 0], ["Ga", "4c", 0, 0.4932, 0.25], ["Ga", "8g", 0.1682, 0.7721, 0.25]], "relaxed_in": "r²SCAN", "starting_structure": "a calculated one from the Alexandria database"}, "values": {"filled_shells": {"Zr 4d": {"electrons_per_atom": 3.0, "centre_eV": -2.35, "lower_mark_eV": -5.9, "upper_mark_eV": -0.5}, "Co 3d": {"electrons_per_atom": 7.9, "centre_eV": -1.92, "lower_mark_eV": -3.6, "upper_mark_eV": -0.7}, "Ga 4s": {"electrons_per_atom": 1.1, "centre_eV": -7.1, "lower_mark_eV": -10.4, "upper_mark_eV": -3.2}, "Ga 4p": {"electrons_per_atom": 2.3, "centre_eV": -3.89, "lower_mark_eV": -8.4, "upper_mark_eV": -1.1}}, "states_at_the_fermi_level_per_eV_per_atom": 0.49, "mean_states_per_eV_per_atom_in_ranges_from_the_fermi_level": {"−1.5 to 0 eV": 0.95, "−0.3 to 0 eV": 0.53, "0 to 0.3 eV": 0.51, "0 to 1.5 eV": 0.53}, "shares_at_the_fermi_level_percent": {"Co 3d": 51, "Zr 4d": 26, "Ga 4p": 17, "Ga 4s": 2, "the rest": 4}, "states_at_the_fermi_level_per_eV_per_atom_of_its_element": {"Zr 4d": 0.75, "Co 3d": 0.74, "Ga 4s": 0.021, "Ga 4p": 0.17}}, "ground_state": {"method": "r²SCAN", "program": "our DFT code", "energy_above_hull_meV_per_atom": 91, "magnetic_order": "antiferromagnetic"}, "notes_on_the_results": {"notes": ["Within 1.5 eV of the Fermi level the density of states, per eV and atom and averaged over about 0.1 eV, is highest (1.34) at −1.35 eV. Within 1.5 eV of the Fermi level it is lowest (0.37) at +1.10 eV.", "The remaining notes are on the crystal's structure and ground state.", "DFT often gives a metal weak moments that the real one lacks, so this one's may not be real."]}, "run_times": {"this_property": ["Our DFT code, r²SCAN single point with density of states (24 atoms, 140 k-points, 936-point k-mesh for the density of states, spin-polarised): 4.9 min on 16 vCPUs (Intel Xeon)."]}}